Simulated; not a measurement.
{"series": "Al in conducting nitrides, on a non-metal's site", "what_changes": "the host", "about": "These values are gathered from the members' own records, and the series may have further members that aren't given here. A pair of members is compared in the methods that have both. The methods disagree on it if two put it in opposite orders, each by more than any stated margin, and it's otherwise too close to tell if one is within that margin. Signs are counted likewise. A percentage is null where the mean size is within the margin. Agreement between methods doesn't show that they're right.", "quantities": [{"quantity": "the solution energy from the guest's element, with the replaced atom going to its own pure element, in eV", "methods_and_checks": ["Calculated in the DFT code at 0 K, at r²SCAN's structures, which began from a learned potential's search. The other methods are single points. These solution energies haven't been checked against measurements."], "members": [{"member": "TiN (N site)", "r²SCAN": 9.29, "PBEsol": 8.81, "RPBE": 7.91, "optB86b-vdW": 8.74}, {"member": "Ti₂N (N site)", "r²SCAN": 7.75, "PBEsol": 7.93, "RPBE": 6.79, "optB86b-vdW": 7.74}, {"member": "ordered Ti₂CN (C site)", "r²SCAN": 6.74, "PBEsol": 6.02, "RPBE": 5.99, "optB86b-vdW": 6.06}, {"member": "ordered Ti₂CN (N site)", "r²SCAN": 8.23, "PBEsol": 7.74, "RPBE": 6.94, "optB86b-vdW": 7.73}, {"member": "V₂N (N site)", "r²SCAN": 7.23, "PBEsol": 7.51, "RPBE": 6.39, "optB86b-vdW": 7.22}, {"member": "hexagonal VN (N site)", "note": "Its own record lists a doubt.", "r²SCAN": 9.79, "PBEsol": 9.67, "RPBE": 8.53, "optB86b-vdW": 9.43}, {"member": "ZrN (N site)", "r²SCAN": 8.16, "PBEsol": 8.17, "RPBE": 7.18, "optB86b-vdW": 8.05}, {"member": "Nb₂N (N site)", "r²SCAN": 6.55, "PBEsol": 6.95, "RPBE": 5.87, "optB86b-vdW": 6.71}, {"member": "Nb₄N₃ (N site)", "r²SCAN": 7.46, "PBEsol": 7.58, "RPBE": 6.56, "optB86b-vdW": 7.38}, {"member": "hexagonal NbN (N site)", "r²SCAN": 9.1, "PBEsol": 8.84, "RPBE": 7.89, "optB86b-vdW": 8.72}, {"member": "orthorhombic MoN (N site)", "note": "Its own record lists a doubt.", "r²SCAN": 6.45, "PBEsol": 6.1, "RPBE": 5.23, "optB86b-vdW": 6.0}, {"member": "tetragonal Mo₂N (N site)", "note": "Its own record lists a doubt.", "r²SCAN": 5.53, "PBEsol": 5.95, "RPBE": 4.78, "optB86b-vdW": 5.68}, {"member": "HfN (N site)", "r²SCAN": 8.5, "PBEsol": 8.57, "RPBE": 7.45, "optB86b-vdW": 8.4}, {"member": "Ta₂N (N site)", "r²SCAN": 7.26, "PBEsol": 7.55, "RPBE": 6.47, "optB86b-vdW": 7.29}, {"member": "Ta₄N₅ (N site)", "r²SCAN": 3.06, "PBEsol": 2.85, "RPBE": 2.61, "optB86b-vdW": 2.91}, {"member": "Ta₅N₆ (N site)", "note": "Its own record lists a doubt.", "r²SCAN": 2.88, "PBEsol": 2.95, "RPBE": 2.55, "optB86b-vdW": 2.88}, {"member": "ordered Ta₄N₃ (N site)", "note": "Its own record lists a doubt.", "r²SCAN": 7.73, "PBEsol": 7.95, "RPBE": 6.81, "optB86b-vdW": 7.68}, {"member": "ordered TiTaN₂ (N site)", "r²SCAN": 8.17, "PBEsol": 8.52, "RPBE": 7.31, "optB86b-vdW": 8.27}, {"member": "ε-TaN (N site)", "note": "Its own record lists a doubt.", "r²SCAN": 9.14, "PBEsol": 9.01, "RPBE": 7.99, "optB86b-vdW": 8.83}, {"member": "θ-TaN (N site)", "note": "Its own record lists a doubt.", "r²SCAN": 9.92, "PBEsol": 9.71, "RPBE": 8.61, "optB86b-vdW": 9.53}, {"member": "NbO-type WN (N site)", "r²SCAN": 1.15, "PBEsol": 1.34, "RPBE": 0.9, "optB86b-vdW": 1.34}, {"member": "tetragonal W₂N (N site)", "note": "Its own record lists a doubt.", "r²SCAN": 6.32, "PBEsol": 6.37, "RPBE": 5.27, "optB86b-vdW": 6.19}], "agreement": {"margin": 0.05, "all methods": {"on_each_member's_sign": {"agree": 22, "disagree": 0}, "on_each_pair's_order": {"agree": 213, "disagree": 10, "too_close_to_tell": 8}}, "PBEsol against r²SCAN": {"on_each_member's_sign": {"agree": 22, "disagree": 0}, "on_each_pair's_order": {"agree": 213, "disagree": 10, "too_close_to_tell": 8}, "mean_difference": -0.0145, "mean_absolute_difference_as_percent_of_the_mean_size": 3.6, "mean_absolute_difference_in_changes_between_members_as_percent_of_their_mean_size": 14.8}, "RPBE against r²SCAN": {"on_each_member's_sign": {"agree": 22, "disagree": 0}, "on_each_pair's_order": {"agree": 222, "disagree": 3, "too_close_to_tell": 6}, "mean_difference": -0.926, "mean_absolute_difference_as_percent_of_the_mean_size": 13.0, "mean_absolute_difference_in_changes_between_members_as_percent_of_their_mean_size": 14.6}, "optB86b-vdW against r²SCAN": {"on_each_member's_sign": {"agree": 22, "disagree": 0}, "on_each_pair's_order": {"agree": 217, "disagree": 6, "too_close_to_tell": 8}, "mean_difference": -0.165, "mean_absolute_difference_as_percent_of_the_mean_size": 3.1, "mean_absolute_difference_in_changes_between_members_as_percent_of_their_mean_size": 11.8}}}, {"quantity": "the migration barrier of the guest and a vacancy as a pair, along the easiest direction, in eV", "methods_and_checks": ["Calculated in the DFT code at 0 K, at r²SCAN's structures, which began from a learned potential's search. The other methods are single points. In compounds, activation energies were on average 51% off the measured ones, and 9 of 10 were too high. That misses our mark for the values."], "members": [{"member": "TiN (N site)", "r²SCAN": 2.27, "PBEsol": 2.12, "RPBE": 1.91, "optB86b-vdW": 2.16}, {"member": "hexagonal VN (N site)", "note": "A host atom's hop limits the path, and atoms can take wrong sites well under its top. Cycles with two host atoms on wrong sites weren't tried, so the barrier is an upper bound. Its own record lists a doubt.", "r²SCAN": 3.01, "PBEsol": 3.02, "RPBE": 2.75, "optB86b-vdW": 2.92}, {"member": "ZrN (N site)", "r²SCAN": 2.56, "PBEsol": 2.56, "RPBE": 2.43, "optB86b-vdW": 2.56}, {"member": "hexagonal NbN (N site)", "note": "A host atom's hop limits the path, and atoms can take wrong sites well under its top. Cycles with two host atoms on wrong sites weren't tried, so the barrier is an upper bound. Its own record lists a doubt.", "r²SCAN": 3.47, "PBEsol": 3.11, "RPBE": 3.02, "optB86b-vdW": 3.15}, {"member": "HfN (N site)", "r²SCAN": 2.72, "PBEsol": 2.87, "RPBE": 2.66, "optB86b-vdW": 2.82}, {"member": "ordered TiTaN₂ (N site)", "r²SCAN": 1.6, "PBEsol": 1.92, "RPBE": 1.62, "optB86b-vdW": 1.84}, {"member": "θ-TaN (N site)", "note": "A host atom's hop limits the path, and atoms can take wrong sites well under its top. Cycles with two host atoms on wrong sites weren't tried, so the barrier is an upper bound. Its own record lists a doubt.", "r²SCAN": 4.19, "PBEsol": 3.72, "RPBE": 3.68, "optB86b-vdW": 3.76}], "agreement": {"margin": 0.05, "all methods": {"on_each_member's_sign": {"agree": 7, "disagree": 0}, "on_each_pair's_order": {"agree": 21, "disagree": 0}}, "PBEsol against r²SCAN": {"on_each_member's_sign": {"agree": 7, "disagree": 0}, "on_each_pair's_order": {"agree": 21, "disagree": 0}, "mean_difference": -0.0714, "mean_absolute_difference_as_percent_of_the_mean_size": 7.4, "mean_absolute_difference_in_changes_between_members_as_percent_of_their_mean_size": 33.4}, "RPBE against r²SCAN": {"on_each_member's_sign": {"agree": 7, "disagree": 0}, "on_each_pair's_order": {"agree": 21, "disagree": 0}, "mean_difference": -0.25, "mean_absolute_difference_as_percent_of_the_mean_size": 9.0, "mean_absolute_difference_in_changes_between_members_as_percent_of_their_mean_size": 24.5}, "optB86b-vdW against r²SCAN": {"on_each_member's_sign": {"agree": 7, "disagree": 0}, "on_each_pair's_order": {"agree": 21, "disagree": 0}, "mean_difference": -0.0871, "mean_absolute_difference_as_percent_of_the_mean_size": 6.5, "mean_absolute_difference_in_changes_between_members_as_percent_of_their_mean_size": 27.9}}}, {"quantity": "the activation energy at a fixed concentration of vacancies, in eV", "methods_and_checks": ["Calculated in the DFT code at 0 K, at r²SCAN's structures, which began from a learned potential's search. The other methods are single points. In compounds, activation energies were on average 51% off the measured ones, and 9 of 10 were too high. That misses our mark for the values."], "members": [{"member": "TiN (N site)", "r²SCAN": 2.07, "PBEsol": 2.0, "RPBE": 1.75, "optB86b-vdW": 2.02}, {"member": "hexagonal VN (N site)", "note": "A host atom's hop limits the path, and atoms can take wrong sites well under its top. Cycles with two host atoms on wrong sites weren't tried, so the barrier is an upper bound. Its own record lists a doubt.", "PBEsol": 2.29, "RPBE": 2.13, "optB86b-vdW": 2.14}, {"member": "ZrN (N site)", "r²SCAN": 2.32, "PBEsol": 2.32, "RPBE": 2.21, "optB86b-vdW": 2.32}, {"member": "hexagonal NbN (N site)", "note": "A host atom's hop limits the path, and atoms can take wrong sites well under its top. Cycles with two host atoms on wrong sites weren't tried, so the barrier is an upper bound. Its own record lists a doubt.", "r²SCAN": 2.95, "PBEsol": 2.62, "RPBE": 2.54, "optB86b-vdW": 2.66}, {"member": "HfN (N site)", "r²SCAN": 2.45, "PBEsol": 2.57, "RPBE": 2.4, "optB86b-vdW": 2.52}, {"member": "ordered TiTaN₂ (N site)", "r²SCAN": 1.18, "PBEsol": 0.94, "RPBE": 0.93, "optB86b-vdW": 1.03}, {"member": "θ-TaN (N site)", "note": "A host atom's hop limits the path, and atoms can take wrong sites well under its top. Cycles with two host atoms on wrong sites weren't tried, so the barrier is an upper bound. Its own record lists a doubt.", "r²SCAN": 3.32, "PBEsol": 2.97, "RPBE": 2.92, "optB86b-vdW": 3.0}]}, {"quantity": "the binding energy of the lowest pair of the guest and a vacancy, positive where they attract, in eV", "methods_and_checks": ["Calculated in the DFT code at 0 K, at r²SCAN's structures, which began from a learned potential's search. The other methods are single points. In compounds, activation energies were on average 51% off the measured ones, and 9 of 10 were too high. That misses our mark for the values."], "members": [{"member": "TiN (N site)", "r²SCAN": 0.21, "PBEsol": 0.13, "RPBE": 0.16, "optB86b-vdW": 0.13}, {"member": "hexagonal VN (N site)", "note": "A host atom's hop limits the path, and atoms can take wrong sites well under its top. Cycles with two host atoms on wrong sites weren't tried, so the barrier is an upper bound. Its own record lists a doubt.", "PBEsol": 0.73, "RPBE": 0.62, "optB86b-vdW": 0.77}, {"member": "ZrN (N site)", "r²SCAN": 0.24, "PBEsol": 0.24, "RPBE": 0.22, "optB86b-vdW": 0.24}, {"member": "hexagonal NbN (N site)", "note": "A host atom's hop limits the path, and atoms can take wrong sites well under its top. Cycles with two host atoms on wrong sites weren't tried, so the barrier is an upper bound. Its own record lists a doubt.", "r²SCAN": 0.53, "PBEsol": 0.49, "RPBE": 0.48, "optB86b-vdW": 0.49}, {"member": "HfN (N site)", "r²SCAN": 0.27, "PBEsol": 0.3, "RPBE": 0.26, "optB86b-vdW": 0.3}, {"member": "ordered TiTaN₂ (N site)", "r²SCAN": 0.43, "PBEsol": 0.98, "RPBE": 0.69, "optB86b-vdW": 0.81}, {"member": "θ-TaN (N site)", "note": "A host atom's hop limits the path, and atoms can take wrong sites well under its top. Cycles with two host atoms on wrong sites weren't tried, so the barrier is an upper bound. Its own record lists a doubt.", "r²SCAN": 0.86, "PBEsol": 0.75, "RPBE": 0.76, "optB86b-vdW": 0.76}]}]}